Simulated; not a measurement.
{"formula": "BaRhSn", "space_group": "P4/nmm", "property": "Mössbauer parameters", "of": {"nucleus": "119Sn"}, "method": {"name": "r²SCAN", "program": "dft", "known_error": "In our tests its isomer shifts missed 27 measured ones by 0.12 mm/s on average, and its splittings were typically a quarter off, and too large for tin(II)."}, "notes": ["The parameters are for atoms at rest. Velocities are for the γ ray of 23.87 keV. The splitting has the sign of eQVzz, for the excited level's tabulated quadrupole moment Q of −132 mb (Stone, IAEA, INDC(NDS)-0833, 2021).", "The isomer shift is against CaSnO₃ or SnO₂, from the density at the nucleus by a straight line that is fitted to the measured shifts of 27 sites. How well it ranks similar crystals hasn't been tested.", "Spin–orbit coupling is left out, which can move the gradients at and beside Sn. In our tests it moved some heavy elements' by next to nothing, and Bi's in Bi₂Se₃ by over half."], "values": {"sites": {"Sn": {"isomer_shift_mm_per_s": 1.84, "quadrupole_splitting_mm_per_s": 0.1, "Vzz_1e21_V_per_m2": -1.24, "asymmetry": 0, "Vzz_axis": "along c"}}}, "structure": {"origin_choice": 2, "cell": {"a": 4.594, "c": 8.283}, "sites": [["Ba", "2c", 0.25, 0.25, 0.3116], ["Rh", "2a", 0.75, 0.25, 0], ["Sn", "2c", 0.25, 0.25, 0.8358]], "relaxed_in": "r²SCAN", "starting_structure": "a calculated one from the Alexandria database"}, "ground_state": {"method": "r²SCAN", "program": "dft", "energy_above_hull_meV_per_atom": 32, "magnetic_order": "none"}, "notes_on_the_results": {"notes": ["By Löwdin's projections, Sn's valence shell holds 1.35 s and 2.81 p electrons, of which the p orbital along the axis of Vzz holds 1.01 electrons, and the two across it 0.90 each on average. These counts move charge from anions to cations, so they compare only between sites with like neighbours, and to about 0.03 electron. In our tests an imbalance of under 0.2 electron followed the gradient poorly. In a few test crystals an s electron was worth about +3.6 mm/s of shift, and a p electron −0.4.", "The remaining notes are on the crystal's structure and ground state.", "The crystal lies 32 meV per atom above another structure of this formula, one from OQMD in space group P2_1/c."]}, "run_times": {"this_property": ["r²SCAN single point with electric field gradients (6 atoms, 2,250 k-points): 7 s on 16 vCPUs (AMD EPYC).", "r²SCAN single point with electric field gradients (6 atoms, 1,152 k-points): 26 s on 4 vCPUs (Intel Xeon).", "r²SCAN single point (6 atoms, 486 k-points): 13 s on 4 vCPUs (Intel Xeon).", "Together these used 4.5 vCPU-minutes."]}}